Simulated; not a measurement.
{"material": "amorphous Mg₁O₀.₆₁N₀.₂₆ on monolayer WSe₂", "family": "amorphous insulators on monolayer channels", "design": {"channel": "WSe2", "host": "Mg", "guest": null, "share": 0.3, "nitrogen": 0.3}, "what": "one periodic stack of amorphous Mg₁O₀.₆₁N₀.₂₆ and monolayer WSe₂, with two interfaces", "formula": "Mg88W12H8N24O56Se24", "method": "A stack is periodic, with one perfect trigonal prismatic sheet of 12 formula units between the two faces of a film of the insulator. The film was melted and quenched alone by the learned potential PET-MAD, with every mass set to 25 u, and four hydrogens on each face, which extra anions balance (two H₂O in an oxide). Restraints kept it within 21 Å, the anions apart, and each hydrogen on an anion near its face. That potential, with D3's dispersion, laid the sheet on the film and set the stack's height. Then r²SCAN+rVV10 relaxed its atoms for up to about eight steps at Γ, and r²SCAN at one other k-point lined up the sheet and the film's middle by the potentials at their atoms. The insulator's edges are medians over 6 cells of the glass alone, which PET-MAD quenched and r²SCAN relaxed. They are from PBE0 with 1/ε∞ of exact exchange, in one snapshot of PET-MAD's zero-point and 300 K vibrations. The sheet is cut from the 2H crystal, as r²SCAN+rVV10 relaxes that. Its edges are the free sheet's in HSE06, each moved as spin–orbit coupling moves r²SCAN's. The code is our DFT code, but for the crystal, the spin–orbit shifts and the glass's ε∞, which are VASP's.", "check_against_measurements": {"summary": "This method failed its check, against 20 barriers for holes by photoemission on MoS₂ and WS₂ of one or more layers. A change of insulator was 1.31 eV off (root mean square), where 0.5 was allowed and predicting no change gives 1.28. The values were 1.0 eV off, and the worst, one each of TiO₂ and ZnO, 2.5 eV. Three changes of channel on silica were 0.95 eV off, against 0.57. Six conduction edges by internal photoemission were from 0.4 eV too low to 1.4 eV too high. These figures are from before hydrogen was tethered to the anions in the melt. The channel's gap, which the barrier for electrons subtracts, is unchecked, as are the density, the permittivity and the bonds.", "properties": {}}, "caveats": ["The barriers rest on the dipoles of the film's faces, which the potential and the assumed amount of hydrogen set, and the standard errors leave that out. The potential feels no long-range field, and nothing keeps a film unpolarised. So a stack's barriers are for the film's middle, between faces whose own can differ by 2 eV. An insulator that is grown on a sheet may meet it quite differently, and its screening of the sheet's gap isn't included.", "A stack has a gap if r²SCAN gives it over 0.3 eV at its one k-point. The others are averaged in, and the mean is unsound if they are the majority.", "By our own rule, a cell is partly crystallised if its cations' strongest Bragg peak is over half a perfect crystal's. Glassy ones have 0.15 to 0.4 of it, and some lie between.", "The hybrid's gaps of these glasses can miss those of real films by about 2 eV either way. Silica's is 9.9 eV against a measured 8.9 (Afanas'ev and Stesmans, 2000).", "The quick quench leaves defects in some films, such as molecules of water, or silicon with under four anions."], "this_stack": {"electron_barrier_ev": 1.25, "hole_barrier_ev": 0.241, "r2scan_gap_at_one_k_point_ev": 0.779}, "mean_of_all_stacks": {"electron_barrier_ev": 1.495, "hole_barrier_ev": -0.004, "percent_with_a_gap": 75.0}, "partly_crystallised": false, "strongest_bragg_peak_of_the_cations": 0.155, "closest_pair_across_without_hydrogen": {"atoms": "Se–O", "angstrom": 3.05}, "hydrogens_on_no_anion": 0, "oxygens_with_two_or_more_hydrogens": 0, "quench_ps": 15.6, "structure_from_learned_potential": {"lattice_angstrom": [[11.424, 0.0, 0.0], [-5.712, 9.894, 0.0], [0.0, 0.0, 27.336]], "sites_fractional": [["W", 0.1587, 0.6527, 0.0574], ["Se", 0.8281, 0.3187, 0.9964], ["Se", 0.823, 0.3171, 0.1179], ["W", 0.3267, 0.9848, 0.0556], ["Se", 0.9922, 0.6511, 0.9958], ["Se", 0.9916, 0.6516, 0.1176], ["W", 0.1571, 0.1521, 0.0577], ["Se", 0.8241, 0.8173, 0.9961], ["Se", 0.8265, 0.8182, 0.1185], ["W", 0.3263, 0.4857, 0.0589], ["Se", 0.9905, 0.1502, 0.9974], ["Se", 0.9903, 0.15, 0.1192], ["W", 0.4898, 0.8156, 0.0565], ["Se", 0.1603, 0.4855, 0.9985], ["Se", 0.1581, 0.4862, 0.1192], ["W", 0.4928, 0.3175, 0.058], ["Se", 0.1581, 0.986, 0.9957], ["Se", 0.1604, 0.9859, 0.1152], ["W", 0.6591, 0.6519, 0.0578], ["Se", 0.3241, 0.3182, 0.9988], ["Se", 0.3257, 0.3171, 0.119], ["W", 0.825, 0.9833, 0.0575], ["Se", 0.4915, 0.6485, 0.9967], ["Se", 0.4932, 0.6531, 0.119], ["W", 0.6578, 0.1516, 0.0562], ["Se", 0.3249, 0.817, 0.9953], ["Se", 0.3253, 0.8196, 0.1177], ["W", 0.826, 0.485, 0.0569], ["Se", 0.4926, 0.1534, 0.9953], ["Se", 0.4908, 0.1486, 0.1174], ["W", 0.9908, 0.817, 0.0565], ["Se", 0.6583, 0.4847, 0.9965], ["Se", 0.6601, 0.4851, 0.1183], ["W", 0.992, 0.3176, 0.0585], ["Se", 0.6583, 0.9834, 0.9959], ["Se", 0.6555, 0.983, 0.1159], ["Mg", 0.7959, 0.9824, 0.2822], ["Mg", 0.1529, 0.5635, 0.3901], ["O", 0.5001, 0.1422, 0.5311], ["N", 0.0281, 0.7231, 0.7085], ["Mg", 0.7835, 0.608, 0.4099], ["N", 0.036, 0.377, 0.4236], ["N", 0.7098, 0.2259, 0.4154], ["Mg", 0.4943, 0.2962, 0.5594], ["Mg", 0.3943, 0.4243, 0.6874], ["O", 0.6634, 0.8856, 0.6794], ["O", 0.019, 0.5214, 0.8668], ["Mg", 0.3039, 0.5434, 0.7551], ["O", 0.9433, 0.8668, 0.3885], ["Mg", 0.5895, 0.1307, 0.2403], ["N", 0.5468, 0.9527, 0.8188], ["O", 0.4683, 0.6135, 0.7111], ["Mg", 0.326, 0.8494, 0.4001], ["O", 0.6534, 0.1769, 0.3099], ["Mg", 0.1766, 0.6702, 0.7036], ["Mg", 0.0549, 0.7168, 0.6326], ["Mg", 0.1013, 0.1847, 0.2589], ["O", 0.0471, 0.7391, 0.3008], ["Mg", 0.8145, 0.0126, 0.7248], ["Mg", 0.473, 0.7405, 0.6573], ["Mg", 0.9234, 0.32, 0.8745], ["O", 0.5789, 0.2888, 0.2216], ["Mg", 0.2106, 0.5759, 0.8463], ["Mg", 0.6859, 0.0735, 0.366], ["O", 0.7072, 0.4032, 0.6848], ["Mg", 0.9941, 0.8742, 0.6836], ["O", 0.3375, 0.4348, 0.4473], ["Mg", 0.3077, 0.0315, 0.7044], ["Mg", 0.7449, 0.8178, 0.6299], ["O", 0.1487, 0.2131, 0.6189], ["Mg", 0.3047, 0.8375, 0.5171], ["O", 0.2942, 0.2903, 0.2567], ["Mg", 0.3312, 0.5818, 0.4838], ["Mg", 0.6531, 0.6668, 0.4866], ["Mg", 0.1769, 0.0668, 0.5921], ["Mg", 0.7508, 0.2444, 0.6717], ["Mg", 0.5568, 0.823, 0.5526], ["O", 0.2757, 0.4535, 0.8206], ["Mg", 0.5158, 0.2664, 0.6598], ["O", 0.8744, 0.1319, 0.3322], ["O", 0.7058, 0.0179, 0.5512], ["O", 0.5204, 0.7275, 0.4916], ["O", 0.4933, 0.9173, 0.3565], ["O", 0.1819, 0.624, 0.506], ["N", 0.4353, 0.5379, 0.3214], ["Mg", 0.1736, 0.193, 0.6905], ["Mg", 0.2263, 0.8305, 0.2615], ["N", 0.1283, 0.5806, 0.6354], ["N", 0.2816, 0.6664, 0.2659], ["Mg", 0.3462, 0.912, 0.6326], ["Mg", 0.4419, 0.0437, 0.3254], ["N", 0.1323, 0.8852, 0.5062], ["Mg", 0.1917, 0.9791, 0.8465], ["Mg", 0.8022, 0.7041, 0.8163], ["O", 0.734, 0.1324, 0.7302], ["Mg", 0.9993, 0.9022, 0.4585], ["N", 0.9053, 0.2677, 0.628], ["N", 0.1961, 0.3715, 0.7143], ["Mg", 0.6074, 0.3594, 0.7507], ["N", 0.1576, 0.143, 0.8176], ["Mg", 0.6408, 0.8398, 0.8238], ["Mg", 0.299, 0.1349, 0.3843], ["O", 0.7648, 0.4854, 0.3606], ["N", 0.8847, 0.6153, 0.5865], ["Mg", 0.4812, 0.5244, 0.5705], ["O", 0.0873, 0.3455, 0.2733], ["O", 0.4157, 0.3896, 0.8901], ["Mg", 0.4341, 0.3548, 0.4744], ["N", 0.3989, 0.8314, 0.5793], ["Mg", 0.1031, 0.7825, 0.7754], ["Mg", 0.1106, 0.2959, 0.7822], ["O", 0.9832, 0.0415, 0.6953], ["O", 0.2978, 0.2112, 0.5391], ["O", 0.9429, 0.302, 0.803], ["O", 0.5707, 0.7024, 0.6007], ["N", 0.381, 0.2421, 0.7117], ["O", 0.2695, 0.9629, 0.3627], ["N", 0.9958, 0.1985, 0.5076], ["Mg", 0.5025, 0.1016, 0.843], ["Mg", 0.7875, 0.4963, 0.5214], ["Mg", 0.3073, 0.073, 0.4992], ["Mg", 0.0024, 0.04, 0.3483], ["O", 0.1006, 0.8369, 0.2138], ["Mg", 0.557, 0.0498, 0.5765], ["O", 0.6454, 0.6555, 0.4132], ["O", 0.875, 0.3832, 0.5335], ["O", 0.3595, 0.6766, 0.4029], ["Mg", 0.0855, 0.8188, 0.3637], ["O", 0.6298, 0.6709, 0.8446], ["O", 0.7698, 0.6989, 0.6776], ["O", 0.0817, 0.3127, 0.8989], ["N", 0.716, 0.243, 0.8686], ["Mg", 0.0768, 0.5158, 0.2689], ["Mg", 0.9439, 0.7988, 0.5531], ["Mg", 0.3447, 0.3333, 0.3275], ["N", 0.7832, 0.5138, 0.7889], ["O", 0.5141, 0.2566, 0.8085], ["Mg", 0.4084, 0.2081, 0.2545], ["N", 0.1954, 0.6518, 0.7786], ["Mg", 0.371, 0.8526, 0.7751], ["O", 0.9746, 0.9909, 0.2762], ["Mg", 0.6719, 0.3887, 0.8455], ["Mg", 0.7399, 0.1489, 0.8017], ["Mg", 0.8592, 0.9938, 0.5279], ["O", 0.3821, 0.8375, 0.6983], ["O", 0.1308, 0.7151, 0.4073], ["O", 0.4026, 0.1887, 0.4435], ["Mg", 0.736, 0.4597, 0.2237], ["O", 0.3911, 0.0182, 0.2568], ["O", 0.9995, 0.4643, 0.3374], ["Mg", 0.4476, 0.5634, 0.3954], ["Mg", 0.4504, 0.7394, 0.324], ["Mg", 0.3323, 0.1894, 0.7825], ["Mg", 0.9838, 0.9777, 0.799], ["N", 0.5348, 0.1039, 0.6471], ["Mg", 0.8886, 0.5583, 0.3066], ["N", 0.7917, 0.8741, 0.7767], ["O", 0.3705, 0.6782, 0.8848], ["O", 0.4429, 0.232, 0.3328], ["O", 0.8794, 0.568, 0.4579], ["Mg", 0.9542, 0.1124, 0.6302], ["Mg", 0.0448, 0.3077, 0.3502], ["Mg", 0.2951, 0.4767, 0.266], ["N", 0.5913, 0.4764, 0.5189], ["Mg", 0.875, 0.4192, 0.4053], ["Mg", 0.0669, 0.6905, 0.4738], ["Mg", 0.8483, 0.2765, 0.29], ["Mg", 0.5367, 0.855, 0.4393], ["Mg", 0.7145, 0.5431, 0.6297], ["O", 0.7318, 0.9762, 0.4216], ["Mg", 0.8504, 0.2129, 0.5569], ["Mg", 0.629, 0.295, 0.3587], ["O", 0.5094, 0.4106, 0.6213], ["O", 0.9121, 0.9394, 0.5931], ["Mg", 0.0937, 0.3936, 0.6586], ["O", 0.6764, 0.8166, 0.318], ["O", 0.3404, 0.9785, 0.8793], ["N", 0.1835, 0.9416, 0.6427], ["Mg", 0.4483, 0.5661, 0.8656], ["O", 0.2968, 0.4878, 0.5523], ["O", 0.7764, 0.6257, 0.2624], ["Mg", 0.9638, 0.4911, 0.7933], ["O", 0.0098, 0.8302, 0.8255], ["Mg", 0.4162, 0.8604, 0.8817], ["Mg", 0.852, 0.1764, 0.444], ["Mg", 0.5474, 0.1386, 0.4602], ["Mg", 0.1491, 0.2881, 0.4374], ["Mg", 0.7491, 0.838, 0.3864], ["Mg", 0.5722, 0.993, 0.697], ["O", 0.8377, 0.8251, 0.4987], ["Mg", 0.1773, 0.2885, 0.5523], ["Mg", 0.227, 0.294, 0.8668], ["Mg", 0.9538, 0.8074, 0.2576], ["Mg", 0.8366, 0.5892, 0.7186], ["Mg", 0.0338, 0.4189, 0.4952], ["O", 0.8832, 0.44, 0.2507], ["Mg", 0.2499, 0.6246, 0.5773], ["N", 0.7374, 0.0712, 0.2277], ["Mg", 0.941, 0.4634, 0.5993], ["O", 0.2777, 0.9705, 0.7738], ["O", 0.4242, 0.9319, 0.4613], ["Mg", 0.6614, 0.7384, 0.7253], ["N", 0.1663, 0.209, 0.37], ["Mg", 0.6333, 0.6291, 0.3015], ["H", 0.1342, 0.8962, 0.1862], ["H", 0.3292, 0.7006, 0.2327], ["H", 0.812, 0.1336, 0.2041], ["H", 0.6826, 0.9906, 0.205], ["H", 0.1113, 0.3606, 0.9295], ["H", 0.0057, 0.5852, 0.8852], ["H", 0.4396, 0.3753, 0.9222], ["H", 0.6844, 0.1974, 0.902]]}, "structure_after_r2scan": {"lattice_angstrom": [[11.424, 0.0, 0.0], [-5.712, 9.894, 0.0], [0.0, 0.0, 27.336]], "sites_fractional": [["W", 0.0849, 0.6444, 0.06], ["Se", 0.7515, 0.3111, 0.9987], ["Se", 0.7514, 0.3076, 0.121], ["W", 0.2523, 0.9767, 0.0586], ["Se", 0.9174, 0.6426, 0.9988], ["Se", 0.9193, 0.6449, 0.1216], ["W", 0.0844, 0.144, 0.0587], ["Se", 0.7501, 0.8087, 0.9984], ["Se", 0.752, 0.8112, 0.1212], ["W", 0.2524, 0.4767, 0.0603], ["Se", 0.9162, 0.1421, 0.998], ["Se", 0.9188, 0.1433, 0.1198], ["W", 0.4157, 0.8069, 0.0584], ["Se", 0.0856, 0.4782, 0.9994], ["Se", 0.0843, 0.4767, 0.1211], ["W", 0.4184, 0.3088, 0.0608], ["Se", 0.0839, 0.9761, 0.9977], ["Se", 0.0849, 0.9785, 0.119], ["W", 0.585, 0.6438, 0.0605], ["Se", 0.2531, 0.3101, 0.9996], ["Se", 0.2501, 0.3086, 0.1212], ["W", 0.7509, 0.9758, 0.0592], ["Se", 0.4186, 0.6404, 0.9984], ["Se", 0.4178, 0.6437, 0.1213], ["W", 0.5832, 0.144, 0.0592], ["Se", 0.2499, 0.8087, 0.9974], ["Se", 0.253, 0.8106, 0.1201], ["W", 0.7528, 0.4765, 0.0607], ["Se", 0.418, 0.1448, 0.9978], ["Se", 0.4168, 0.1413, 0.1212], ["W", 0.9169, 0.8093, 0.0595], ["Se", 0.5868, 0.477, 0.0003], ["Se", 0.5852, 0.4766, 0.1219], ["W", 0.9176, 0.3095, 0.0595], ["Se", 0.5834, 0.9761, 0.9977], ["Se", 0.581, 0.9744, 0.1188], ["Mg", 0.8083, 0.9803, 0.2808], ["Mg", 0.1672, 0.5662, 0.3898], ["O", 0.5138, 0.1416, 0.5285], ["N", 0.0481, 0.7287, 0.7084], ["Mg", 0.7385, 0.5404, 0.4225], ["N", 0.0482, 0.3766, 0.4219], ["N", 0.7215, 0.2247, 0.4127], ["Mg", 0.5176, 0.3001, 0.5557], ["Mg", 0.4117, 0.43, 0.6899], ["O", 0.6819, 0.8881, 0.6786], ["O", 0.0347, 0.523, 0.8671], ["Mg", 0.3205, 0.5479, 0.7571], ["O", 0.9696, 0.8859, 0.3876], ["Mg", 0.6025, 0.1284, 0.2373], ["N", 0.5635, 0.9545, 0.8202], ["O", 0.4861, 0.6186, 0.7124], ["Mg", 0.3393, 0.8521, 0.3973], ["O", 0.668, 0.1776, 0.3063], ["Mg", 0.1973, 0.6769, 0.7037], ["Mg", 0.0756, 0.7215, 0.6324], ["Mg", 0.1179, 0.1901, 0.2612], ["O", 0.0572, 0.7374, 0.2992], ["Mg", 0.8319, 0.0148, 0.7249], ["Mg", 0.4898, 0.742, 0.6566], ["Mg", 0.9402, 0.3224, 0.8737], ["O", 0.5913, 0.2871, 0.216], ["Mg", 0.2281, 0.5853, 0.8472], ["Mg", 0.7008, 0.0722, 0.3633], ["O", 0.726, 0.4076, 0.6853], ["Mg", 0.0153, 0.8796, 0.6823], ["O", 0.3484, 0.4363, 0.4461], ["Mg", 0.3282, 0.0365, 0.7047], ["Mg", 0.7624, 0.8194, 0.6291], ["O", 0.1691, 0.218, 0.6189], ["Mg", 0.32, 0.8388, 0.5153], ["O", 0.3098, 0.2939, 0.2534], ["Mg", 0.3468, 0.5842, 0.4832], ["Mg", 0.6705, 0.6773, 0.4855], ["Mg", 0.1999, 0.0746, 0.5921], ["Mg", 0.7698, 0.2487, 0.6719], ["Mg", 0.5736, 0.826, 0.5517], ["O", 0.2873, 0.4569, 0.8236], ["Mg", 0.5355, 0.2711, 0.6584], ["O", 0.8898, 0.1362, 0.3288], ["O", 0.7234, 0.0204, 0.5507], ["O", 0.5352, 0.7322, 0.4904], ["O", 0.508, 0.9199, 0.3542], ["O", 0.1969, 0.6242, 0.505], ["N", 0.449, 0.5413, 0.3197], ["Mg", 0.1931, 0.1973, 0.6905], ["Mg", 0.238, 0.8331, 0.2614], ["N", 0.1493, 0.5847, 0.6358], ["N", 0.293, 0.6707, 0.2644], ["Mg", 0.366, 0.9185, 0.6317], ["Mg", 0.4549, 0.0428, 0.3219], ["N", 0.1465, 0.8839, 0.5053], ["Mg", 0.2102, 0.983, 0.8469], ["Mg", 0.817, 0.7051, 0.8181], ["O", 0.7495, 0.133, 0.7303], ["Mg", 0.0127, 0.8991, 0.4575], ["N", 0.9256, 0.2705, 0.6291], ["N", 0.2159, 0.3758, 0.7157], ["Mg", 0.6235, 0.3634, 0.7507], ["N", 0.1725, 0.1462, 0.8181], ["Mg", 0.6574, 0.8408, 0.825], ["Mg", 0.3094, 0.1338, 0.3803], ["O", 0.768, 0.4811, 0.3609], ["N", 0.9043, 0.6201, 0.5867], ["Mg", 0.5014, 0.5268, 0.5683], ["O", 0.1019, 0.352, 0.2717], ["O", 0.4106, 0.3918, 0.8983], ["Mg", 0.4375, 0.3496, 0.4737], ["N", 0.4157, 0.8351, 0.5781], ["Mg", 0.1211, 0.7867, 0.7757], ["Mg", 0.1269, 0.2974, 0.7823], ["O", 0.0029, 0.0452, 0.6964], ["O", 0.3178, 0.2183, 0.5365], ["O", 0.9607, 0.305, 0.8028], ["O", 0.5888, 0.7041, 0.5994], ["N", 0.4035, 0.2491, 0.712], ["O", 0.2807, 0.9614, 0.3579], ["N", 0.0123, 0.2029, 0.5076], ["Mg", 0.5188, 0.1054, 0.8427], ["Mg", 0.8094, 0.5005, 0.5227], ["Mg", 0.3196, 0.0726, 0.4974], ["Mg", 0.0149, 0.0463, 0.347], ["O", 0.1163, 0.8479, 0.2118], ["Mg", 0.5737, 0.053, 0.5746], ["O", 0.657, 0.6519, 0.4128], ["O", 0.8915, 0.3847, 0.535], ["O", 0.3745, 0.6798, 0.4007], ["Mg", 0.0942, 0.8184, 0.3626], ["O", 0.6446, 0.673, 0.8488], ["O", 0.787, 0.7013, 0.6777], ["O", 0.0836, 0.3002, 0.9033], ["N", 0.7339, 0.2425, 0.8684], ["Mg", 0.0888, 0.522, 0.2684], ["Mg", 0.9643, 0.8038, 0.5529], ["Mg", 0.3623, 0.3376, 0.3244], ["N", 0.8023, 0.5185, 0.7894], ["O", 0.5311, 0.2633, 0.81], ["Mg", 0.4223, 0.2093, 0.2516], ["N", 0.215, 0.658, 0.779], ["Mg", 0.3912, 0.8577, 0.7745], ["O", 0.9892, 0.9941, 0.2742], ["Mg", 0.6963, 0.3904, 0.8447], ["Mg", 0.7565, 0.1469, 0.8016], ["Mg", 0.8792, 0.9985, 0.528], ["O", 0.4018, 0.8433, 0.698], ["O", 0.145, 0.7176, 0.406], ["O", 0.4112, 0.1871, 0.4405], ["Mg", 0.7462, 0.4592, 0.2249], ["O", 0.4036, 0.0191, 0.2531], ["O", 0.0085, 0.4655, 0.3364], ["Mg", 0.4592, 0.564, 0.3941], ["Mg", 0.465, 0.7413, 0.3236], ["Mg", 0.3494, 0.1962, 0.7832], ["Mg", 0.9994, 0.9784, 0.7992], ["N", 0.5565, 0.1096, 0.6455], ["Mg", 0.897, 0.5589, 0.3079], ["N", 0.8066, 0.8751, 0.7775], ["O", 0.3834, 0.6831, 0.8885], ["O", 0.4562, 0.2313, 0.3291], ["O", 0.8931, 0.5587, 0.4574], ["Mg", 0.9744, 0.1157, 0.6309], ["Mg", 0.0603, 0.312, 0.3485], ["Mg", 0.3082, 0.4817, 0.2646], ["N", 0.6121, 0.479, 0.5109], ["Mg", 0.8897, 0.4181, 0.4031], ["Mg", 0.0799, 0.689, 0.4721], ["Mg", 0.8649, 0.2823, 0.2895], ["Mg", 0.5517, 0.8574, 0.4368], ["Mg", 0.7356, 0.5464, 0.6304], ["O", 0.7481, 0.9758, 0.4192], ["Mg", 0.8691, 0.2151, 0.5578], ["Mg", 0.6405, 0.2903, 0.3555], ["O", 0.5359, 0.4128, 0.6166], ["O", 0.9312, 0.9429, 0.5935], ["Mg", 0.114, 0.3975, 0.6593], ["O", 0.695, 0.8183, 0.3189], ["O", 0.3594, 0.9851, 0.8817], ["N", 0.2038, 0.9479, 0.6424], ["Mg", 0.4607, 0.5682, 0.8694], ["O", 0.3176, 0.4922, 0.5516], ["O", 0.7875, 0.6262, 0.2617], ["Mg", 0.9833, 0.4946, 0.7924], ["O", 0.0276, 0.8328, 0.8264], ["Mg", 0.4352, 0.8663, 0.8818], ["Mg", 0.8631, 0.1747, 0.4431], ["Mg", 0.559, 0.1384, 0.4575], ["Mg", 0.1623, 0.2888, 0.4348], ["Mg", 0.7704, 0.8341, 0.3867], ["Mg", 0.5922, 0.9968, 0.6943], ["O", 0.8548, 0.8291, 0.4991], ["Mg", 0.1948, 0.2932, 0.5516], ["Mg", 0.2332, 0.2937, 0.8688], ["Mg", 0.9661, 0.8089, 0.2569], ["Mg", 0.8564, 0.5944, 0.7191], ["Mg", 0.0454, 0.4174, 0.4939], ["O", 0.8944, 0.442, 0.2498], ["Mg", 0.268, 0.6275, 0.5765], ["N", 0.7299, 0.0453, 0.2252], ["Mg", 0.961, 0.4666, 0.6001], ["O", 0.2981, 0.9766, 0.7749], ["O", 0.4373, 0.9329, 0.4588], ["Mg", 0.6796, 0.7421, 0.7248], ["N", 0.1833, 0.217, 0.3651], ["Mg", 0.6485, 0.6313, 0.3027], ["H", 0.1638, 0.9323, 0.1947], ["H", 0.3448, 0.7084, 0.2321], ["H", 0.8014, 0.0957, 0.199], ["H", 0.6666, 0.9569, 0.2076], ["H", 0.119, 0.357, 0.9317], ["H", 0.0196, 0.588, 0.884], ["H", 0.4518, 0.3673, 0.9237], ["H", 0.6996, 0.193, 0.901]]}, "definitions": "The barrier for holes is the channel's valence edge less the insulator's, and that for electrons is the insulator's conduction edge less the channel's. By our own rule, the glass's valence edge passes over one filled level for every 20 anions, which in oxides usually puts it 0.2 to 0.7 eV under the highest, and with nitrogen can put it further. Its conduction edge passes over up to as many empty levels that are spread over fewer than ten atoms.", "run_times": ["r²SCAN and HSE06 on the channel in our DFT code, 2 runs (3 to 12 atoms): 24 to 45 s each on 16 vCPUs (AMD EPYC, Intel Xeon).", "melt, quench and vibrations of the glass with PET-MAD, 6 runs (140 atoms): 3,152 to 3,461 s each on 4 vCPUs (AMD EPYC).", "r²SCAN relaxation of the glass in our DFT code, 6 runs (140 atoms): 93 to 361 s each on 16 vCPUs (AMD EPYC).", "levels of the glass in our DFT code, once with HSE06 and twice with dielectric-dependent PBE0, 6 runs (140 atoms): 344 to 725 s each on 16 vCPUs (AMD EPYC, Intel Xeon).", "melt and quench of the film with PET-MAD, 16 runs (176 atoms): 1,293 to 3,544 s each on 4 vCPUs (AMD EPYC, Intel Xeon).", "relaxation of the sheet on the film with PET-MAD and D3, 16 runs (212 atoms): 464 to 1,231 s each on 4 vCPUs (AMD EPYC, Intel Xeon).", "r²SCAN+rVV10 relaxation of the stack in our DFT code, 16 runs (212 atoms): 99 to 237 s each on 16 vCPUs (AMD EPYC, Intel Xeon)."]}